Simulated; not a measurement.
{"title": "the first reaction of F₂ near the Si–Si back bond of (*O)(*Si)(*SiH)SiH, on Si(100)-(2×1), with one H on each dimer atom", "sort": "an etchant's first reaction at a bond", "process": "chemical etching, by neutral molecules or atoms in a vacuum, with no ions, light or solvent", "equation": "the surface + F₂(g) → F (on a further Si46) + F (on the site's own Si49), with the surface's Si41–Si49 (the named bond) parted", "notation": "A star marks an atom that is bound to the rest of the solid, a dot a dangling bond, and (g) one molecule or atom in the gas.", "surface": "Si(100)-(2×1), with one H on each dimer atom. An O atom was put into one of the reacting atom's bonds to the solid.", "molecules": ["F₂, fluorine"], "method": {"slab": "The slab was cut from the bulk crystal, with 7 atomic layers and an H-capped back. The lowest 2 layers and their H are held. For this record DFT relaxed all but the 32 held atoms of the slab's 81 (Si₅₆H₂₄O), in a periodic cell of 10.87 by 10.87 Å at 90° (1.18 nm²) that is 25 Å high. The cell's sides and the held atoms' places were set beforehand, with our DFT code, another plane-wave PAW code.", "dft": "Plane-wave PAW DFT in VASP 6.6.1, with a cutoff of 500 eV, a 2×2 mesh of k-points shifted from Γ by 0.5 and 0.5 of a step, Gaussian smearing of 0.01 eV and a dipole correction. Each gas is one molecule in a box, at the same cutoff. The PAW datasets are VASP's F_GW_new, H_GW, O_GW_new and Si, whose projectors are applied in real space on slabs. Structures were converged on r²SCAN+rVV10's own forces, to 0.03 eV/Å unless a doubt says otherwise, by our optimiser, in which a learned potential only chooses the next point. Each energy is then a single point from a fresh start, with its total moment held at a whole number. Where a closed shell on a slab had orbitals that polarise easily, or a narrow gap, a start with opposed moments was tried too, and a triplet if that won, if the gap was narrow or, in r²SCAN+rVV10, if one atom had filled and empty levels close together. A molecule with a small gap was tried at other total moments. Other methods began from r²SCAN+rVV10's moments, and on a slab kept an open shell's total. The lowest state is given, and that search can miss a lower one. The values in HSE06-D3(BJ), rev-vdW-DF2 and RPBE are such single points on r²SCAN+rVV10's structures, and not those methods' own minima or saddles. RPBE has no dispersion term, so can put a state that dispersion binds, as it does a large adsorbed molecule, far too high. Short launches in RPBE start each run, seed its spins, and print the charges of r²SCAN+rVV10's orbitals, which they then hold still. Their energies and forces, of which VASP can warn, aren't used. HSE06's exact exchange is on VASP's coarser grid (PRECFOCK = Fast), which by an estimate puts about 1% of such cases off by 0.02 to 0.05 eV, or over 10% of a small value.", "search": "Paths were searched with the potential PET-MAD (PET-MAD-S 1.6, learned from r²SCAN without spin), with D3(BJ) added. From 3 choices of reacting atoms it relaxed 80 poses with the bonds half made, tried to climb from 16 of them to saddles, and drove the bonds from 10 other starts, and found 10 paths, repeats included. The choices were of these sorts: end on; side on. One of the lowest paths was then tried in DFT. A lower path, or another reaction altogether, may exist. Any barrier between the gas and the path's start wasn't searched for in DFT. Beside those counts, a second search from 40 new starts, with another learned potential, offered DFT no further path. Paths that begin after some other reaction were refused.", "zero_point_terms": "They are harmonic, from the vibrations of 12 atoms at and around the reacting bonds, with all the others held. DFT's are from central differences of 0.03 Å, which soften the turning of an X–H, so that a free H₂'s or HF's reads up to about 200i cm⁻¹. "}, "known_errors": ["Where 17 saddles from the same search were set against experiments, mostly for small molecules on silicon and metals, r²SCAN+rVV10's energy from the gas was off by 0.38 eV on average (70% of their mean size), and too low in 16. Against seven measured activation energies of eliminations from silanes, halodisilanes and germanes in the gas, r²SCAN+rVV10 with zero-point terms was off by 0.18 eV on average (8%), and missed our mark on the changes between like reactions (0.28 eV off, or about 100% of their mean size). On those molecules ωB97M-V (7%) and CCSD(T) (5%) met our marks. The highest step of one atom's removal didn't predict the measured activation energies of eight whole etches of Si and SiO₂, and missed our mark. Three of those, all by halogens or their atoms, had a stage for which no path to a stable product was found, and the other five were off by 0.8 eV on average (about 80%). These checks, and any counts of repeated searches, are from calculations in our DFT code, another code. The quickest 26 of 28 steps that were searched afresh in both codes had the same sort of outcome, though in one a search found only a part of the path. Their r²SCAN+rVV10 barriers and other energies differed by a mean 0.018 eV (under 2%), and by at most 0.05 eV but for two reaction energies (0.13 and 0.28 eV), whose searches probably found different products. The other 2 weren't compared.", "In a random 44 steps with a whole barrier, a harder search from another seed moved that by a mean 0.04 eV (3%), and lowered no highest saddle by over 0.05 eV, but in two it found only a barrier 0.3 or 0.5 eV (5 or 48%) higher. Of eight with a partial or stray path, it lowered one by 1.05 eV (75% of those barriers' mean). Of 11 with no barrier, it gave a saddle in one. ", "Energies are electronic ones, extrapolated to no smearing, with no zero-point, thermal or entropy terms and no spin–orbit coupling. They hold for this slab and coverage, and the slab's size wasn't varied for this case.", "Only this bond was searched, so the etchant may react more easily at another. "], "doubts": ["This is the flat monohydride, whereas a wafer that was last cleaned in HF is rougher and richer in H."], "reacting_bonds": {"mechanism_searched": "A search for the cleavage of just this bond found no path from the whole etchant and surface. So this one asked only for one F–F bond's parting beside it, and the equation tells what followed.", "how_the_search_began": "side on", "bonds_to_break": ["F82–F83"], "pairs_that_the_search_drew_together": ["Si49–F82", "Si41–F83"], "bonds_free_to_break_or_stay": ["Si49–Si41"]}, "outcome": "No barrier was found along this path. DFT followed it downhill to the reacted state. It starts 0.08 eV below the reactants apart, with the gas's nearest atom 2.7 Å from one of the surface's.", "values": [{"quantity": "barrier from the path's start to its end", "definition": "No saddle was found, in r²SCAN+rVV10. The other methods didn't test that.", "eV": {"r²SCAN+rVV10": 0.0}}, {"quantity": "reaction energy", "definition": "The energy of the path's end less that of the reactants apart. It's negative where the step releases energy. The product is the minimum in which this path ends, and may not be the lowest.", "eV": {"r²SCAN+rVV10": -6.18, "HSE06-D3(BJ)": -5.94, "rev-vdW-DF2": -6.03, "RPBE": -5.47}, "agreement": "The slab's 3 methods with dispersion agree on the sign, and span 0.24 eV, or 4% of r²SCAN+rVV10's value. RPBE, without dispersion, has the same sign as r²SCAN+rVV10.", "zero_point_term_to_add_eV": {"r²SCAN+rVV10": 0.04}}], "states": {"about": "All of these are r²SCAN+rVV10's, unless a key names another method. An atom's number is its place in the cell, and a bonded neighbour is any atom within about 1.3 times the sum of the covalent radii, which at a saddle can be a mere contact. Energies count from the surface before the step, with any arriving gas far away. Stiff vibrations are the harmonic ones above 1300 cm⁻¹, of the atoms around the reacting bonds alone. A slab's gap and edges are those of the whole thin slab at its k-points, surface states and underside included, so they aren't the material's own. Those points omit Γ, so they can overstate even the slab's gap, and serve only to compare states. Where a molecule has no bound empty level, its LUMO is a state of its box. The dipole is the whole cell's, and is positive where its positive end is on top. Bader's charges are left out where their basins were doubtful, and on a slab with covalent bonds between like atoms, where their signs can mislead. Hirshfeld's are on another scale, and are usually several times smaller. ", "in_order": [{"state": "the surface before the step", "is": "a minimum", "lengths_Å": {"Si49–Si41": 2.34}, "stiff_vibrations_per_cm": [2150, 2156, 2174], "bonded_neighbours_Å": {"Si41": "Si50 2.33, Si37 2.33, Si49 2.34, Si34 2.39", "Si49": "H73 1.49, O81 1.64, Si41 2.34, Si52 2.41"}, "hirshfeld_charges_e": {"Si41": -0.01, "Si49": 0.24}, "gap_eV": {"r²SCAN+rVV10": 1.86, "HSE06-D3(BJ)": 2.29}, "band_edges_from_the_vacuum_eV": {"r²SCAN+rVV10": {"highest_filled": -5.34, "lowest_empty": -3.49}, "HSE06-D3(BJ)": {"highest_filled": -5.59, "lowest_empty": -3.31}}, "dipole_e_Å": 0.01}, {"state": "the arriving gas", "is": "a molecule of F₂", "lengths_Å": {"F82–F83": 1.4}, "bonded_neighbours_Å": {"F82": "F83 1.40", "F83": "F82 1.40"}, "hirshfeld_charges_e": {"F82": 0.0, "F83": 0.0}, "homo_lumo_gap_eV": {"r²SCAN+rVV10": 4.66, "HSE06-D3(BJ)": 7.13}}, {"state": "the path's start", "is": "no minimum, but the point from which DFT's free relaxation began, as the potential's search placed it", "energy_eV": -0.08, "lengths_Å": {"F82–F83": 1.41, "Si49–F82": 4.06, "Si41–F83": 4.34, "Si49–Si41": 2.34}}, {"state": "the path's end", "is": "a minimum", "energy_eV": -6.18, "lengths_Å": {"F82–F83": 3.57, "Si49–F82": 4.35, "Si41–F83": 3.39, "Si49–Si41": 3.67}, "stiff_vibrations_per_cm": [2154, 2208, 2209], "bonded_neighbours_Å": {"Si41": "Si37 2.30, Si50 2.33, Si34 2.34", "Si49": "H73 1.48, F83 1.60, O81 1.65, Si52 2.35", "F82": "Si46 1.70", "F83": "Si49 1.60"}, "hirshfeld_charges_e": {"Si41": 0.17, "Si49": 0.38, "F82": -0.23, "F83": -0.17}, "gap_eV": {"r²SCAN+rVV10": 0.63, "HSE06-D3(BJ)": 1.03}, "dipole_e_Å": -0.12, "other_bonds_since_the_reactants": "Si46–F82 and Si49–F83 formed"}]}, "structures": {"about": "Positions in Å of the reacting groups and the atoms that hold them, with the vacuum along +z. The minima and saddles are r²SCAN+rVV10's. The slab is periodic in its plane, so two bonded atoms may be printed a cell apart.", "the path's start": "Si34 2.73 8.13 12.50; Si37 5.47 5.43 12.23; Si41 4.23 6.73 13.72; Si46 1.29 9.58 13.72; Si49 3.59 5.08 15.25; Si50 6.00 7.66 14.93; Si52 5.05 3.19 14.99; H73 3.71 5.56 16.65; O81 2.00 4.73 15.00; F82 2.27 7.09 18.52; F83 3.09 7.93 17.73", "the path's end": "Si34 2.64 8.23 12.44; Si37 5.44 5.33 12.22; Si41 4.33 6.96 13.41; Si46 1.50 9.39 14.21; Si49 3.52 4.33 15.84; Si50 5.96 7.66 14.93; Si52 5.20 2.92 15.01; H73 2.66 3.69 16.86; O81 2.57 4.91 14.62; F82 2.41 8.51 15.34; F83 4.15 5.63 16.53"}, "run_times": ["relaxations with the learned potential PET-MAD and D3(BJ) (81 atoms): 64 s on 8 vCPUs (AMD EPYC).", "r²SCAN+rVV10 relaxation in VASP, with the learned potential PET-MAD choosing the steps (81 atoms): 568 s on 16 vCPUs (AMD EPYC).", "r²SCAN+rVV10 single point in VASP, after a rough start in RPBE, 6 runs (81 to 83 atoms): 203 to 4,344 s each on 32 vCPUs (AMD EPYC, Intel Xeon).", "search for the step's paths with the learned potential PET-MAD and D3(BJ), 2 runs (83 atoms): 924 to 4,300 s each on 16 vCPUs (AMD EPYC).", "starts for a second search with the learned potential PET-MAD and D3(BJ), 2 runs (83 atoms): 314 to 337 s each on 8 vCPUs (AMD EPYC).", "searches for saddles and their ends with a learned potential, and not DFT, 2 runs (83 atoms): 113 to 327 s each on one shared H100.", "search for the lowest product with the learned potential PET-MAD and D3(BJ) (83 atoms): 329 s on 16 vCPUs (AMD EPYC).", "r²SCAN+rVV10 relaxation in VASP, with the learned potential PET-MAD choosing the steps, 3 runs (81 to 83 atoms): 296 to 337 s each on 32 vCPUs (AMD EPYC, Intel Xeon).", "r²SCAN+rVV10 relaxation of a molecule in VASP, with the learned potential PET-MAD choosing the steps (2 atoms): 123 s on 8 vCPUs (AMD EPYC).", "r²SCAN+rVV10 single point of a molecule in VASP, after a rough start in RPBE (2 atoms): 95 s on 8 vCPUs (AMD EPYC).", "rev-vdW-DF2 single point of a molecule in VASP, after a rough start in RPBE (2 atoms): 82 s on 8 vCPUs (AMD EPYC).", "RPBE single point of a molecule in VASP, after a rough start in RPBE (2 atoms): 48 s on 8 vCPUs (AMD EPYC).", "HSE06-D3(BJ) single point of a molecule in VASP, after a rough start in RPBE (2 atoms): 30 s on 8 vCPUs (AMD EPYC).", "rev-vdW-DF2 single point in VASP, after a rough start in RPBE, 3 runs (81 to 83 atoms): 196 to 252 s each on 16 vCPUs (AMD EPYC, Intel Xeon).", "RPBE single point in VASP, after a rough start in RPBE, 3 runs (81 to 83 atoms): 139 to 314 s each on 16 vCPUs (AMD EPYC, Intel Xeon).", "HSE06-D3(BJ) single point in VASP, after a rough start in RPBE, 3 runs (81 to 83 atoms): 634 to 719 s each on 32 vCPUs (AMD EPYC, Intel Xeon).", "r²SCAN+rVV10 force constants by finite differences in VASP, 3 runs (81 to 83 atoms): 3,113 to 6,588 s each on 32 vCPUs (AMD EPYC).", "r²SCAN+rVV10 force constants by finite differences in VASP (2 atoms): 323 s on 8 vCPUs (AMD EPYC).", "r²SCAN+rVV10 search for saddles and their ends in VASP, with the learned potential PET-MAD choosing the steps (83 atoms): 5,928 s on 32 vCPUs (AMD EPYC).", "search for open lines to the bond with the learned potential PET-MAD and D3(BJ) (83 atoms): 605 s on 16 vCPUs (AMD EPYC).", "search for an intact product with the learned potential PET-MAD and D3(BJ) (83 atoms): 385 s on 16 vCPUs (AMD EPYC)."]}